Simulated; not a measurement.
{"formula": "Li2SrGeS4", "space_group": "I-42m", "property": "large polarons", "method": {"name": "r²SCAN, by Fröhlich's model and Feynman's solution of it, from the band masses, the Born charges and the vibrations at Γ", "program": "dft", "known_error": "In our tests on six simple semiconductors and halides, the electrons' coupling lay within 20% of the value that follows from measurements in five (listed by Devreese, arXiv:cond-mat/0004497) and was half of it in CuCl (whose measured phonon we took from memory), and holes, edges of d or f bands and compounds of Pb, Bi or Po weren't tested."}, "notes": ["Masses are in electron masses, at the polar phonons' energy from each band edge, and α is the Fröhlich coupling. The model leaves out short-range forces, which can trap a carrier whatever its α.", "Here k is in the reciprocal vectors of the cell that is given.", "The remaining notes are on the crystal's structure and ground state.", "The gap in r²SCAN is typically 20 to 30% too narrow, by our tests."], "structure": {"cell": {"a": 6.56, "c": 7.822}, "sites": [["Li", "4d", 0, 0.5, 0.25], ["Sr", "2a", 0, 0, 0], ["Ge", "2b", 0, 0, 0.5], ["S", "8i", 0.1959, 0.1959, 0.3379]], "relaxed_in": "r²SCAN", "starting_structure": "a measured one from the Crystallography Open Database"}, "values": {"electron_frohlich_coupling": 1.45, "electron_polaron_binding_meV": 55, "electron_polaron_mass_m_e": 0.59, "hole_frohlich_coupling": 2.04, "hole_polaron_binding_meV": 78, "hole_polaron_mass_m_e": 1.3, "mean_longitudinal_polar_phonon_meV": 37}, "ground_state": {"method": "r²SCAN", "program": "dft", "energy_above_hull_meV_per_atom": 0, "magnetic_order": "none"}, "notes_on_the_results": {"notes": ["ε∞ is 4.54 and ε₀ is 9.13, and 1/ε∞ − 1/ε₀, as a mean over directions, is 0.111. The longitudinal polar modes that screen most lie between 15 and 56 meV. One mean stands for them only roughly.", "Electrons, at the zone-boundary point k = (0, 0, 1): the conductivity mass is 0.45, and α uses ⟨√m⟩² = 0.45. Summed over the polar modes, α is 1.45, and with a mean phonon of 37 meV the length √(ħ/2mω) is 15.1 Å. The polaron is bound by 55.2 meV, and its mass is 0.59.", "Holes, at the zone-boundary point k = (0, 0, 1): the conductivity mass is 0.86, and α uses ⟨√m⟩² = 0.87. Summed over the polar modes, α is 2.04, and with a mean phonon of 37 meV the length √(ħ/2mω) is 10.8 Å. The polaron is bound by 77.8 meV, and its mass is 1.3."]}, "run_times": {"this_property": ["r²SCAN DFPT Γ-point phonons, permittivity and Born charges with their ground state (8 atoms, 5×5×5 k-mesh, further k-points of its own for the field's response): 18 s on 16 vCPUs (AMD EPYC).", "r²SCAN single point with band energies (8 atoms, 75 k-points, bands at 49 k-points): 12 s on 4 vCPUs (AMD EPYC).", "Together these used 5.6 vCPU-minutes."]}}